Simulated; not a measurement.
{"fragment": "Ru(cyclo[CH2CHCHCHCHCH])(CO)3", "formula": "RuC9H7O3", "covered_by": "CO*, 10 in the cell, or 5.9 a nm²", "face": "Ru(10-15)", "about": "Part of a network of reactions for the thermal atomic layer deposition of Ru on itself. The slab was cut from the crystal at rev-vdW-DF2's lattice (a = 2.711, c = 4.276 Å), and is 7.2 Å thick, with its lowest 50% of atoms held. It has narrow (0001) terraces, between steps of both close-packed sorts. In rev-vdW-DF2's tests of this slab with Cl, CO and an adatom, a finer k-mesh than the energies' moved an energy of adsorption by up to 0.01 eV (0.6%), a wider cell (where the site was the same) by 0.01 eV (0.6%), and more held layers by 0.13 eV (7.0%), where the percentages are of those energies' mean size.", "method": "Plane-wave PAW DFT in our DFT code. rev-vdW-DF2 made the structures and vibrations, from starts that learned potentials proposed, and r²SCAN+rVV10, optB88-vdW and RPBE are single points on those structures. optB88-vdW is close kin to rev-vdW-DF2, so their agreement shows little. RPBE has no dispersion, so it binds large fragments too weakly, to the slab and to each other. A star marks what is adsorbed. Energies are electronic, with no zero-point energy unless they say so. PET-MAD ran with D3 dispersion. The slab is Ru100, with its lowest 50 atoms held, in a cell of 1.69 nm² by 25 Å, with a dipole correction. Its k-mesh is 2×2 shifted for structures and 2×2 shifted for energies, which are extrapolated from a Gaussian smearing of 0.2 eV. Each energy had a search for lower electronic states. rev-vdW-DF2's also tested for a magnet, and the other methods have spin only where it found one. In a bond or a structure the slab's atoms are marked (s) and the layer's (l), and z is from the slab's highest atom under the layer alone. Atoms count as bonded within 1.22 times the sum of their covalent radii plus 0.1 Å, and hollows of different stacking aren't told apart. Wavenumbers are with the slab held still, so by the reduced mass the stretch of a bond to one of its atoms is too low, by up to about half where that atom is much the lighter. The layer is held still too, so the stretch of a heavy atom's bond to one of its light atoms can be several times too low. The layer's copies are spectators, and whatever the equation names is added to them. Every structure has that same count, which stay whole on the slab but are arranged anew, and its energy is taken against the layer alone, as its own search arranged it, which needn't be the lowest way. What is added can squeeze the spectators into the rest of a small cell, which can cost more than on a wide face at this coverage. Only a metal atom that is added, bare or in a complex, may bond to spectators, and not if one of its ligands is their like. Any other bond to one counts as another species, and so as another step. Whether such a layer would form, or last at a process's temperature, isn't tested here.", "the_layer_alone_in_rev-vdW-DF2": {"copies_by_their_bonds": {"C to 2 Ru": 10}}, "known_errors": ["Against 9 binding energies of H, O and small molecules on Ru, Rh and Ir, derived from measurements, the mean absolute error was 0.33 eV (29% of the mean size) in rev-vdW-DF2, 0.49 (43%) in r²SCAN+rVV10, 0.33 (29%) in optB88-vdW and 0.29 (25%) in RPBE. In rev-vdW-DF2, all of them were too strong. RPBE's error is mostly that of NH₃ and two alkanes, which it binds too weakly or not at all. In rev-vdW-DF2, 7 differences between them of over 0.2 eV (0.61 on average) were 25% off, and 100% had the right sign. So rev-vdW-DF2 missed our pass mark (0.2 eV and 25%, with differences under 50% off and 85% right in sign). Trends between faces are barely tested. No measured case had a halogen, a precursor or a large ligand, or was on Mo or a compound.", "In all 26 whole reactions that were checked against tabulated enthalpies (of metal halides, carbonyls and RuO₄), all four methods put the way from the gaseous precursor to the film too far uphill, by a mean 1.6 to 1.9 eV a molecule (47% to 57% of the mean size). Their spread doesn't show this error, and how it's shared among the steps is unknown.", "That check is of clean faces. Among spectators only two values were checked, water's binding among O on Ru and CO's barrier to burning among O on Rh (with 0.44 of a layer, against the measured 0.5), and the mean absolute error was 0.18 eV (20% of the mean size) in rev-vdW-DF2, 0.33 (37%) in r²SCAN+rVV10, 0.18 (21%) in optB88-vdW and 0.27 (30%) in RPBE. These are too few for a pass.", "A lower arrangement may exist. A fragment that is no step's reactant has seldom had such a start.", "Of 161 random states and tops on covered faces, a search twice as long from another seed found one lower by over 0.1 eV for 29 (18%), by 1.12 eV at most, and only a higher one for 25. It found one for 1 of the 2 that had none.", "In 14 random cases with no spin in the narrower cells, VASP's r²SCAN+rVV10 gave the saddles' heights over their two ends within 0.008 eV of this program's on average (1.0% of their mean size), and 0.04 eV at worst."], "search": "The learned potential PET-MAD relaxed 66 starts, and then 48 changes to the lowest. Some were set aside, as it broke up (20 starts); it bonded to a spectator (8 starts). Another learned potential relaxed the lowest again. DFT relaxed 4 of the proposed structures.", "reaction": "Ru(solid) + 9 CH4(g) + 3 H2O(g) → Ru(cyclo[CH2CHCHCHCHCH])(CO)3* + 17.5 H2(g)", "its_energy_eV": {"covered": {"rev-vdW-DF2": 7.85, "r²SCAN+rVV10": 8.75, "optB88-vdW": 7.64, "RPBE": 12.6, "range": "4.96 eV, 54% of their mean size (1.11 eV without RPBE)", "signs": "agree"}, "clean": {"rev-vdW-DF2": 7.4, "r²SCAN+rVV10": 8.33, "optB88-vdW": 7.32, "RPBE": 11.4}}, "rise_from_the_clean_face_eV": {"rev-vdW-DF2": 0.44, "r²SCAN+rVV10": 0.42, "optB88-vdW": 0.32, "RPBE": 1.19, "range": "0.87 eV, 147% of their mean size (0.12 eV without RPBE)", "signs": "agree"}, "in_rev-vdW-DF2": {"bonded": "Ru to 5 Ru; C to 1 Ru (×4); C to 2 Ru (×2); O to 1 Ru (×2)", "bonded_on_the_clean_face": "Ru to 5 Ru; C to 1 Ru (×5); C to 2 Ru (×2); O to 1 Ru (×2)", "bonds_to_the_slab_Å": {"Ru1–Ru(s)": [2.66, 2.74, 2.75, 2.8, 2.9], "C2–Ru(s)": [2.17], "C4–Ru(s)": [2.35], "C11–Ru(s)": [2.25], "C13–Ru(s)": [2.48, 2.49], "C17–Ru(s)": [2.02], "O18–Ru(s)": [2.25], "C19–Ru(s)": [2.14, 2.37], "O20–Ru(s)": [2.23]}, "own_bonds_Å": {"C2–C4": 1.42, "Ru1–C6": 2.26, "C4–C6": 1.46, "C6–C8": 1.52, "C8–C11": 1.51, "C2–C13": 1.46, "C11–C13": 1.43, "Ru1–C15": 1.91, "C15–O16": 1.15, "Ru1–C17": 2.07, "C17–O18": 1.23, "Ru1–C19": 1.99, "C19–O20": 1.22}, "bader_charge_e": -0.81, "bader_charges_e": {"Ru1": 0.52, "C2": -0.11, "C4": -0.09, "C6": -0.09, "C8": 0.06, "C11": -0.1, "C13": -0.14, "C15": 0.95, "O16": -1.08, "C17": 0.54, "O18": -1.09, "C19": 0.53, "O20": -1.09}, "work_function_eV": {"the_layer_alone": 6.59, "with_it": 5.88}, "wavenumbers_cm-1": "54 73 96 103 109 121 148 151 164 186 250 263 265 287 311 342 348 378 387 409 428 441 448 471 491 530 533 551 601 770 790 824 831 852 899 925 945 986 1029 1043 1087 1125 1157 1254 1274 1337 1361 1382 1408 1436 1484 1546 2000 2850 2861 3006 3027 3036 3052 3064", "to_the_nearest_spectators_Å": ["H14–O(l) 2.54", "H3–O(l) 2.60", "H5–O(l) 2.82"], "structure_Å": "Ru1 0.00 0.00 0.73; C2 2.25 2.82 1.66; H3 2.53 3.87 1.78; C4 1.00 2.33 2.12; H5 0.22 3.05 2.39; C6 0.86 0.96 2.59; H7 0.09 0.86 3.36; C8 2.19 0.31 2.97; H9 2.07 -0.76 3.20; H10 2.56 0.79 3.90; C11 3.24 0.53 1.90; H12 4.19 0.00 2.04; C13 3.30 1.85 1.37; H14 4.31 2.25 1.12; C15 -0.97 -0.96 2.06; O16 -1.49 -1.43 2.98; C17 1.55 -1.37 0.78; O18 2.05 -2.38 1.29; C19 -1.46 1.33 0.49; O20 -2.36 1.92 1.07; Ru(s) -0.80 1.33 -1.54; Ru(s) 0.54 -1.09 -1.63; Ru(s) -2.10 -0.95 -0.85; Ru(s) 1.22 2.46 -0.21; Ru(s) 2.58 0.06 -0.20; Ru(s) 3.76 2.30 -1.03; Ru(s) 3.77 -2.32 -0.16; Ru(s) -3.40 1.50 -0.86; O(l) 6.52 2.07 2.35; O(l) 4.98 4.62 2.26; O(l) -1.38 5.38 2.40"}, "doubts": ["Some of these results are doubtful; see the notes after them."], "notes_on_the_results": {"doubts": ["Ru(cyclo[CH2CHCHCHCHCH])(CO)3* has a ring that lies on the surface, and holds its Ru by only one carbon, so it's well on the way to splitting.", "In rev-vdW-DF2 2 of 4 starts of Ru(cyclo[CH2CHCHCHCHCH])(CO)3* didn't stay as they were. The lowest of those became Ru(cyclo[CH2CHCHCHCHCH])(CO)2* + CO*, 0.52 eV above the given state, which may be short-lived.", "Ru(cyclo[CH2CHCHCHCHCH])(CO)3* on the clean face has a ring that lies on the slab, and holds its Ru by only one carbon, so it's well on the way to splitting."]}, "run_times": ["a search for a fragment's layers with the learned potential PET-MAD (170 atoms): 7,143 s on 16 vCPUs (AMD EPYC).", "anneals by molecular dynamics, and relaxations with a learned potential, and not DFT (120 atoms): 60 s on one shared H100.", "relaxations with a learned potential, and not DFT, 2 runs (120 to 140 atoms): 2 to 6 s each on one shared H100.", "rev-vdW-DF2 relaxation of a slab in our DFT code, 8 runs (120 to 140 atoms): 551 to 1,717 s each on 16 vCPUs (AMD EPYC, Intel Xeon).", "rev-vdW-DF2 single point on a slab in our DFT code, with a search for lower electronic states, 3 runs (120 to 140 atoms): 83 to 1,564 s each on 16 vCPUs (Intel Xeon).", "a search for a fragment's poses with the learned potential PET-MAD (120 atoms): 1,455 s on 16 vCPUs (AMD EPYC).", "a search for a fragment's poses among spectators with the learned potential PET-MAD (140 atoms): 1,317 s on 16 vCPUs (AMD EPYC).", "r²SCAN+rVV10 single point on a slab in our DFT code, with a search for lower electronic states, 2 runs (120 to 140 atoms): 456 to 1,995 s each on 16 vCPUs (Intel Xeon).", "optB88-vdW single point on a slab in our DFT code, with a search for lower electronic states, 2 runs (120 to 140 atoms): 231 to 253 s each on 16 vCPUs (Intel Xeon).", "RPBE single point on a slab in our DFT code, with a search for lower electronic states, 2 runs (120 to 140 atoms): 59 to 110 s each on 16 vCPUs (AMD EPYC, Intel Xeon).", "rev-vdW-DF2 force constants of an adsorbate by finite differences in our DFT code, 4 runs (140 atoms): 1,332 to 4,320 s each on 16 vCPUs (AMD EPYC, Intel Xeon)."]}